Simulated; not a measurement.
{"formula": "CaCu3Ga2Ru2O12", "space_group": "Pn-3", "property": "refractive index and optical absorption", "method": {"name": "r²SCAN by independent particles, moved to HSE06's gap, without excitons, local fields, phonons or spin–orbit coupling", "program": "dft", "known_error": "We have no test on magnets, and in our tests on 54 other crystals with direct gaps over 1.2 eV, it missed the refractive index measured below the gap by 3% on average."}, "notes": ["The onsets share the error of HSE06's gap. In our tests on 44 magnetic insulators of 3d metals, HSE06 missed the measured gap, mostly an edge of absorption, by 0.7 eV on average, and was usually too wide.", "The remaining notes are on the crystal's structure and ground state.", "r²SCAN can choose the wrong magnetic order, or give one to a crystal that really has none."], "caution": "Some of these results are doubtful; see the notes after them.", "structure": {"origin_choice": 2, "cell": {"a": 7.361}, "sites": [["Ca", "2a", 0.25, 0.25, 0.25], ["Cu", "6d", 0.25, 0.75, 0.75], ["Ga", "4b", 0, 0, 0], ["Ru", "4c", 0.5, 0.5, 0.5], ["O", "24h", 0.0561, 0.5743, 0.7513]], "relaxed_in": "r²SCAN", "starting_structure": "a calculated one from the Alexandria database"}, "values": {"refractive_index_at_long_wavelengths": 2.91, "electronic_permittivity": 8.47, "refractive_index_at_589_nm": 4.3, "abbe_number": null, "onset_of_direct_absorption_at_1_per_μm_eV": 1.84, "onset_above_band_gap_eV": 0.01, "onset_of_direct_absorption_at_10_per_μm_eV": 1.99, "direct_absorption_at_589_nm_per_μm": 19, "efficiency_of_an_ideal_solar_cell_0.5_μm_thick_by_direct_absorption_percent": 26.0}, "ground_state": {"method": "r²SCAN", "program": "dft", "energy_above_hull_meV_per_atom": 0, "magnetic_order": "ferrimagnetic"}, "notes_on_the_results": {"notes": ["Every transition is moved up by 1.31 eV, which makes the least direct gap 1.84 eV, as in HSE06. That is also its band gap, to within 0.02 eV.", "The transition across r²SCAN's least direct gap, at Γ, is weak: its Kane energy 2|p|²/m is 0.68 eV, as a mean over polarisations. Several states lie at each end, and the Kane energy is summed over those at one end. The first transition at that point whose mean Kane energy is 1 eV or more lies 1.72 eV higher.", "Up to 9 eV, the mean ε₂, smoothed by 0.1 eV, has peaks of 14 at 2.3 eV, 8.1 at 3.8 eV, 5.0 at 5.4 eV and 4.9 at 6.3 eV.", "Light of 589 nm lies above the direct gap, so the index there is the real part of a complex one, which we haven't tested and which can change fast with the wavelength. The index doesn't rise from 656 nm to 486, where it is 3.95 and 2.62, so it has no Abbe number.", "Sunlight (AM1.5G) offers 18.7 mA/cm² above the band gap of 1.83 eV, of which a film 500 nm thick on a mirror, with no reflection at its front, absorbs 18.4. With only the radiative loss of a perfect absorber with that gap, a film's efficiency would be 26.0%. That is as uncertain as the absorption near the edge.", "The shift exceeds the gap that it corrects, so the strength of the absorption near the edge is uncertain. Where that absorption is strong, the index is uncertain too, even at long wavelengths. In a magnet one shift for all transitions is crude, and those within an ion's own shell, which colour many such crystals, are missing.", "HSE06 can hold up moments and open a false gap in a compound of a 4d or 5d metal that is really a metal, as many ruthenates and molybdates are.", "The remaining notes are on the crystal's structure and ground state.", "Learned potentials relaxed some other structures of this formula and put them higher, and DFT didn't calculate them, so one may still be lower.", "Without a U, the gap in r²SCAN of a compound with moments on an open d shell can be several times too narrow.", "The ground state leaves out spin–orbit coupling, which is strong on Ru, and can change or remove the moments, and with them the order and any gap."]}, "run_times": {"this_property": ["HSE06 single point with band energies (40 atoms, 3×3×3 k-mesh, bands at 3 k-points, spin-polarised): 88 s on 32 vCPUs (Intel Xeon).", "r²SCAN single point with independent-particle optics (40 atoms, 5×5×5 k-mesh, 327 bands, k·p interpolation between the k-points, spin-polarised): 36 s on 16 vCPUs (AMD EPYC).", "r²SCAN single point with independent-particle optics (40 atoms, 5×5×5 k-mesh, 1 k-point for the optics, 79 empty bands, spin-polarised): 88 s on 16 vCPUs (Intel Xeon).", "Together these used 80 vCPU-minutes."]}}